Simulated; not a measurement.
{"formula": "Cu2HgGeTe4", "space_group": "I-42m", "property": "surface energy and work function", "of": {"face": "(1 0 1)", "termination": "half a plane of Hg, with Te at 0.69 Å beneath it as cut"}, "method": {"name": "r²SCAN+rVV10 on a slab", "program": "dft", "known_error": "In our r²SCAN tests, work functions were 0.2 eV too low on average and up to 0.7 (37 faces of 16 crystals), and five elements' mean surface energies within 21% of measurement; compounds' are untested."}, "notes": ["The surface stress is rough: in our test on one face of a metal, it went from 0.8 to 1.9 N/m with the mesh and the thickness.", "The cut leaves half of one plane on each side, and a face that ends in a whole plane can have very different values.", "The cut breaks 4.9 Cu–Te (2.55 Å) and 4.9 Hg–Te (2.83 Å) bonds per nm², for the two new faces together.", "The slab is bare and stoichiometric. A learned potential (PET-OMat) chose its cut and starting positions, from which r²SCAN+rVV10 relaxed it. A reconstruction may have been missed, and no other thickness was tried.", "The values leave out spin–orbit coupling.", "The remaining notes are on the crystal's structure and ground state.", "r²SCAN+rVV10 puts Cu's and Ag's filled d levels too high, so such a compound's gap is typically 0.6 to 1.1 eV too narrow, and can close."], "caution": "Some of these results are doubtful; see the notes after them.", "values": {"surface_energy_J_per_m2": 0.5, "work_function_eV": null, "tensile_surface_stress_averaged_over_directions_N_per_m": -0.1, "outer_atoms_move_out_from_slab_middle_A": {"Hg": -1.17}}, "structure": {"cell": {"a": 6.153, "c": 11.908}, "sites": [["Cu", "4d", 0, 0.5, 0.25], ["Hg", "2a", 0, 0, 0], ["Ge", "2b", 0, 0, 0.5], ["Te", "8i", 0.2357, 0.2357, 0.3617]], "relaxed_in": "r²SCAN+rVV10", "starting_structure": "a calculated one, made by putting other elements into a structure from the Materials Project or the Crystallography Open Database and relaxing it with the learned potential PET-OMat", "slab": {"atoms": 48, "thickness_A": 16.4, "surface_cell": {"a": 6.15, "b": 13.4, "gamma": 90.0}}}, "ground_state": {"method": "r²SCAN+rVV10", "program": "dft", "energy_above_hull_meV_per_atom": 1, "magnetic_order": "none"}, "notes_on_the_results": {"notes": ["The crystal has next to no gap, but the slab has one of 0.40 eV, and its Fermi level is taken at the middle of that. So its levels are unreliable, and aren't given as values.", "Relaxing moves Hg atoms by up to 1.2 Å, so the values are of a face that has rearranged, and may no longer end as it was cut."]}, "run_times": {"this_property": ["The learned potential PET-OMat, first guess at the structure, which DFT may not use (8 atoms): 8 s on 4 vCPUs (AMD EPYC).", "The learned potential PET-OMat, screening and relaxations of candidate slabs, 3 runs (at most 112 atoms): from 49 s (1 face) to 4.3 min (13 faces) on 16 vCPUs (Intel Xeon), summing to 6.0 min.", "r²SCAN+rVV10 relaxation in a fixed cell (24 atoms, 25 k-points, cell with vacuum, 5 steps): 91 s on 16 vCPUs (AMD EPYC).", "r²SCAN+rVV10 relaxation in a fixed cell (24 atoms, 36 k-points, cell with vacuum, 6 steps): 3.3 min on 4 vCPUs (Intel Xeon Platinum 8488C).", "r²SCAN+rVV10 single point (24 atoms, 56 k-points, cell with vacuum): 71 s on 16 vCPUs (AMD EPYC).", "r²SCAN+rVV10 single point, 3 runs: from 2.8 min (24 atoms, 81 k-points, cell with vacuum) to 3.8 min (8 atoms, 1,064 k-points) on 4 vCPUs (Intel Xeon), summing to 9.5 min.", "r²SCAN+rVV10 single point with band energies (24 atoms, 81 k-points, bands at 16 k-points, cell with vacuum): 61 s on 16 vCPUs (AMD EPYC).", "r²SCAN+rVV10 relaxation in a fixed cell (48 atoms, 18 k-points, cell with vacuum, 6 steps): 2.2 min on 16 vCPUs (AMD EPYC).", "r²SCAN+rVV10 single point (48 atoms, 45 k-points, cell with vacuum): 1.9 min on 16 vCPUs (AMD EPYC).", "r²SCAN+rVV10 single point (16 atoms, 540 k-points): 3.2 min on 4 vCPUs (AMD EPYC 9R45).", "r²SCAN+rVV10 single point with band energies (48 atoms, 45 k-points, bands at 14 k-points, cell with vacuum): 3.0 min on 16 vCPUs (AMD EPYC).", "Together these used 5.6 vCPU-hours.", "These runs were for 3 cuts of its faces together."]}}